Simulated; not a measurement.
{"formula": "K2Co2(SO4)3", "space_group": "P2_12_12_1", "property": "Bader charges", "method": {"name": "r²SCAN+U (U = 2.3 eV on Co), with Bader's analysis of the density", "program": "our DFT code", "known_error": "In our tests on over 100 crystals, our DFT code's and VASP's mean charges of an element differed by 0.01 e in the median, and by about 0.3 e at most, in perchlorates, where our DFT code's match a calculation with all the electrons."}, "notes": ["A Bader charge is not an oxidation state: in a salt it's usually smaller, and in an alloy it also counts how the atoms share the space.", "Our own script averages the atoms' charges, and gives any maximum of the density on a bond between two like atoms of a non-metal or metalloid to those atoms.", "The remaining notes are on the crystal's structure and ground state.", "In our tests on oxides, the gap in r²SCAN with a U missed measured ones by 0.5 eV on average, and was about as often too wide as too narrow.", "r²SCAN+U can choose the wrong magnetic order, or give one to a crystal that really has none.", "With a U, an order of the d orbitals can distort a crystal far more than it really does."], "caution": "The crystal's structure or ground state is in some doubt; see the notes after the results.", "values": {"mean_charges_e": {"K": 0.9, "Co": 1.55, "S": 4.1, "O": -1.43}, "mean_basin_volumes_Å3": {"K": 19.7, "Co": 9.2, "S": 3.4, "O": 14.8}}, "structure": {"cell": {"a": 9.935, "b": 9.946, "c": 9.95}, "sites": [["K", "4a", 0.0503, 0.0513, 0.0496], ["K", "4a", 0.185, 0.3164, 0.6843], ["Co", "4a", 0.0931, 0.9092, 0.4066], ["Co", "4a", 0.1641, 0.6635, 0.8348], ["S", "4a", 0.0187, 0.221, 0.3777], ["S", "4a", 0.1232, 0.9785, 0.7185], ["S", "4a", 0.2181, 0.3752, 0.0187], ["O", "4a", 0.0011, 0.5809, 0.1703], ["O", "4a", 0.0036, 0.5523, 0.7546], ["O", "4a", 0.0369, 0.8144, 0.2232], ["O", "4a", 0.0573, 0.7445, 0.996], ["O", "4a", 0.0772, 0.3279, 0.0023], ["O", "4a", 0.0979, 0.8345, 0.7392], ["O", "4a", 0.1615, 0.2471, 0.4051], ["O", "4a", 0.1695, 0.0028, 0.5785], ["O", "4a", 0.1903, 0.7275, 0.4633], ["O", "4a", 0.225, 0.0318, 0.8122], ["O", "4a", 0.2407, 0.4999, 0.9407], ["O", "4a", 0.2464, 0.4047, 0.1604]], "relaxed_in": "r²SCAN+U (U = 2.3 eV on Co)", "starting_structure": "a calculated one from the Materials Project"}, "ground_state": {"method": "r²SCAN+U", "program": "our DFT code", "energy_above_hull_meV_per_atom": 0, "magnetic_order": "antiferromagnetic", "kind_of_order_is_decided_in_this_method": false}, "notes_on_the_results": {"notes": ["The remaining notes are on the crystal's structure and ground state.", "The crystal's relaxation began in space group P2_13 with 76 atoms in the primitive cell, and didn't keep that symmetry.", "The magnetic order is undecided, since the lowest states are too close to rank with confidence."]}, "run_times": {"this_property": ["Our DFT code, r²SCAN+U single point with Bader charges (76 atoms, 54 k-points, spin-polarised): 24 min on 16 vCPUs (AMD EPYC)."]}}